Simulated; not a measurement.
{"formula": "Y5Pt3", "space_group": "P6_3/mcm", "property": "phonon-limited electrical resistivity", "method": {"name": "An attempt at harmonic phonons and their coupling to the electrons by linear response in PBEsol, with spin–orbit coupling", "program": "dft", "known_error": "In our tests on 16 heavy metals it gave 0.6 to 1.3 times the measured resistivities, and typically 0.85 times."}, "notes": ["The second relaxation has no spin–orbit coupling.", "It's in PBEsol since we don't run r²SCAN's linear response with spin–orbit coupling.", "The remaining notes are on the crystal's structure and ground state.", "A real form can lie above another if it is made at high pressure or temperature. DFT can also misrank two forms, as r²SCAN puts rutile above anatase, and hcp Co above bcc."], "structure": {"cell": {"a": 8.445, "c": 6.193}, "sites": [["Y", "4d", "1/3", "2/3", 0], ["Y", "6g", 0.248, 0, 0.25], ["Pt", "6g", 0.6055, 0, 0.25]], "relaxed_in": "r²SCAN", "starting_structure": "a calculated one from the Materials Project"}, "values": {"resistivity_300K_microohm_cm": null}, "ground_state": {"method": "r²SCAN", "program": "dft", "energy_above_hull_meV_per_atom": 41, "magnetic_order": "none"}, "notes_on_the_results": {"notes": ["No value is given. In PBEsol it has an imaginary harmonic phonon, of 4.8i meV at Γ. The crystal may distort, or be held by its atoms' own motion, or the functional may be wrong. A mode this small can also come from too few k-points. Over the two modes of that frequency, Y has 51% of the atoms' mean square displacement and Pt 49%. That displacement is 69% along c and 31% in the plane of a and b. Of the mean square motion between Y and its nearest neighbours (Pt and Y), 1% is along the bonds and the rest across them. For the linear response, the crystal was first relaxed again in PBEsol, where its volume is 3.5% smaller.", "The remaining notes are on the crystal's structure and ground state.", "The crystal lies 41 meV per atom above another structure of this formula, one from Alexandria in space group P4/ncc."]}, "run_times": {"this_property": ["PBEsol single point, 2 runs (16 atoms): 7 s (36 k-points) and 18 s (288 k-points) on 4 vCPUs (AMD EPYC).", "PBEsol relaxation (16 atoms, 150 k-points, 6 steps): 13 s on 16 vCPUs (AMD EPYC).", "PBEsol+SOC DFPT electron–phonon coupling with its ground state, Boltzmann resistivity and Eliashberg equations, stopped early after an imaginary phonon (16 atoms, 6×6×6 k-mesh, 2×2×2 q-mesh): 34 min on 60 vCPUs (Intel Xeon).", "Together these used 34 vCPU-hours."]}}